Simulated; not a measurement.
{"formula": "CsRbUO4", "space_group": "I4mm", "property": "spin–orbit splittings at the band edges", "method": {"name": "r²SCAN with spin–orbit coupling", "program": "dft", "known_error": "In our tests on 11 semiconductors with no atom heavier than tellurium, r²SCAN's split-off energies were typically 5% under the measured ones (in Carrier and Wei, arXiv:cond-mat/0403409), while its gaps are usually too narrow, and its spin splittings have had only one test against measurement (Sakano et al., arXiv:1205.3005)."}, "notes": ["The bands, and so the gap, were made self-consistent with spin–orbit coupling, with no atom moved.", "Coordinates of k are in the reciprocal axes of the conventional cell.", "The remaining notes are on the crystal's structure and ground state.", "Where empty 5f levels set the gap, that in r²SCAN can be far narrower than a hybrid functional's, and we haven't tested it against measurement.", "With spin–orbit coupling a gap in r²SCAN is usually too narrow, so it needn't be nearer the real one than the gap without."], "caution": "Some of these results are doubtful; see the notes after them.", "structure": {"cell": {"a": 4.383, "c": 14.568}, "sites": [["Cs", "2a", 0, 0, 0], ["Rb", "2a", 0, 0, 0.3067], ["U", "2a", 0, 0, 0.6601], ["O", "2a", 0, 0, 0.5278], ["O", "2a", 0, 0, 0.7923], ["O", "4b", 0, 0.5, 0.1613]], "relaxed_in": "r²SCAN", "starting_structure": "a calculated one from the Alexandria database"}, "values": {"r²SCAN_gap_without_the_coupling_eV": 2.11, "r²SCAN_gap_with_the_coupling_eV": 1.57, "valence_top_at": "zone-boundary point k = (0, 0, 1)", "conduction_bottom_at": "zone-boundary point k = (0.5, 0.5, 0)", "valence_spin_splitting_meV": 0, "valence_spin_splitting_coefficient_α_eV_Å": 0.07, "conduction_spin_splitting_meV": 0, "conduction_spin_splitting_coefficient_α_eV_Å": "under 0.05"}, "ground_state": {"method": "r²SCAN", "program": "dft", "energy_above_hull_meV_per_atom": 5, "magnetic_order": "none"}, "notes_on_the_results": {"notes": ["r²SCAN's gap with the coupling, 1.57 eV, is well under HSE06's with spin–orbit coupling, 3.05, which can make the spin splittings many times too large.", "Without the coupling, the valence edge at the zone-boundary point k = (0, 0, 1) has three levels within 347 meV. With it, the second pair of levels there lies 215 meV lower than the first, and the third 1.63 eV lower. The closest fit to one threefold level has a split-off energy of 1.50 eV. That doesn't count as a value, since levels so far apart may be unrelated, and fit by chance.", "Without the coupling, the conduction edge isn't a threefold level that lies clear of the other bands, so it gets no split-off energy.", "Spins at the valence edge: the band's two branches lie within 1 meV of each other. Near the zone-boundary point k = (0, 0, 1) they part by 2αk, with a linear coefficient α of 0.07 eV Å across [0 0 1] and next to nothing along it. The spins circle round the point at right angles to k, in Rashba's pattern. Their component along any one axis makes up at most 50% of their squared length, with each direction of k weighted by its splitting squared. Rashba's pattern makes up 100% of the spins' squared length, with the same weights.", "Spins at the conduction edge: the band's two branches lie within 1 meV of each other. Near the zone-boundary point k = (0.5, 0.5, 0) they have no splitting that is linear in k, or one with a coefficient under 0.05 eV Å. The fit gives about 0.010, which is too small to be resolved here."]}, "run_times": {"this_property": ["r²SCAN+SOC single point with band energies (7 atoms, 64 k-points, with a search for the band edges over many further k-points): 16 s on 16 vCPUs (Intel Xeon)."]}}